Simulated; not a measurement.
{"formula": "CdZnSeS", "space_group": "P3m1", "property": "Bader charges", "method": {"name": "r²SCAN, with Bader's analysis of the density", "program": "our DFT code", "known_error": "In our tests on over 100 crystals, our DFT code's and VASP's mean charges of an element differed by 0.01 e in the median, and by about 0.3 e at most, in perchlorates, where our DFT code's match a calculation with all the electrons."}, "notes": ["A Bader charge is not an oxidation state: in a salt it's usually smaller, and in an alloy it also counts how the atoms share the space.", "Our own script averages the atoms' charges, and gives any maximum of the density on a bond between two like atoms of a non-metal or metalloid to those atoms.", "The remaining notes are on the crystal's structure and ground state.", "The gap in r²SCAN is typically 20 to 30% too narrow, by our tests."], "values": {"mean_charges_e": {"Cd": 0.82, "Zn": 0.95, "Se": -0.82, "S": -0.96}, "mean_basin_volumes_Å3": {"Cd": 20.7, "Zn": 14.6, "Se": 31.0, "S": 29.5}}, "structure": {"cell": {"a": 4.041, "c": 6.775}, "sites": [["Cd", "1a", 0, 0, 0], ["Zn", "1b", "1/3", "2/3", 0.4721], ["Se", "1b", "1/3", "2/3", 0.833], ["S", "1a", 0, 0, 0.3733]], "relaxed_in": "r²SCAN", "starting_structure": "a calculated one from the Materials Project"}, "ground_state": {"method": "r²SCAN", "program": "our DFT code", "energy_above_hull_meV_per_atom": 87, "magnetic_order": "none"}, "run_times": {"this_property": ["Our DFT code, r²SCAN single point with Bader charges (4 atoms, 450 k-points): 11 s on 4 vCPUs (AMD EPYC)."]}}